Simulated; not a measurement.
{"formula": "Cs2Ni3S4", "space_group": "P6_3/mmc", "property": "phonon spectrum", "method": {"name": "harmonic phonons by finite displacements in r²SCAN+rVV10", "program": "The DFT code for the forces and phonopy 4.13 for the interpolation, with our own scripts for the force constants and sums", "known_error": "In our tests of r²SCAN on insulators without moments, the highest optical frequency at Γ, without any longitudinal shift, was typically 1.3% from the measured one (91 crystals) and the entropy at 298 K 1.2% (62), with nine in ten within about 6 and 4%, but one soft polar mode was 30% too low."}, "notes": ["The force constants are from frozen waves at 4 distinct wavevectors, on a superlattice that is at least 11 Å across.", "The LO–TO splitting is from Born charges and ε∞ found by perturbation theory with r²SCAN.", "The sums over the modes are given whether or not the crystal survives to each temperature, and leave out anharmonicity and thermal expansion.", "An instability between the calculated wavevectors could be missed, as could a weak one to a uniform strain.", "The Debye temperature is that of a Debye spectrum with the same mean frequency, and can lie far from the usual one, which rests on the sound waves.", "The dispersion's lines are in the reciprocal axes of the conventional cell, and run from Γ up to the wave that doubles the primitive cell. A point with * is interpolated, which is least sure for the lowest branches, and can make a real mode imaginary. At ζ = 0 the longitudinal modes have their shift for that direction.", "The remaining notes are on the crystal's structure and ground state.", "The gap in r²SCAN+rVV10 is typically 20 to 30% too narrow, by our tests."], "caution": "Some of these results are doubtful; see the notes after them.", "structure": {"cell": {"a": 5.81, "c": 14.951}, "sites": [["Cs", "4f", "1/3", "2/3", 0.0877], ["Ni", "6h", 0.8337, 0.6674, 0.25], ["S", "4e", 0, 0, 0.1548], ["S", "4f", "1/3", "2/3", 0.6548]], "relaxed_in": "r²SCAN+rVV10", "starting_structure": "a calculated one from the Materials Project"}, "values": {"has_imaginary_modes": null, "highest_frequency_cm-1": 381, "optical_frequencies_at_gamma_cm-1": [10, 10, 49, 61, 61, 66, 66, 69, 70, 75, 75, 87, 87, 90, 90, 134, 134, 170, 170, 170, 170, 182, 182, 182, 182, 228, 229, 250, 250, 250, 250, 298, 298, 298, 298, 301, 302, 314, 314, 314, 314, 349, 353, 353, 353, 353, 353, 366, 367, 381, 381], "frequencies_at_zone_boundary_cm-1": {"A": [7, 7, 7, 7, 31, 31, 63, 63, 63, 63, 69, 69, 86, 86, 88, 88, 88, 88, 134, 134, 170, 170, 170, 170, 182, 182, 182, 182, 228, 228, 250, 250, 250, 250, 298, 298, 298, 298, 302, 302, 314, 314, 314, 314, 353, 353, 353, 353, 353, 353, 366, 366, 381, 381], "M": [54, 56, 57, 59, 59, 59, 59, 65, 67, 67, 70, 73, 73, 73, 84, 85, 111, 111, 140, 140, 145, 145, 146, 146, 153, 153, 164, 165, 210, 210, 253, 253, 275, 275, 293, 293, 308, 308, 317, 317, 326, 326, 333, 334, 336, 336, 342, 342, 353, 353, 374, 375, 378, 378], "L": [55, 55, 58, 58, 59, 59, 61, 61, 67, 67, 72, 72, 73, 73, 85, 85, 111, 111, 140, 140, 145, 145, 146, 146, 153, 153, 164, 164, 210, 210, 253, 253, 275, 275, 293, 293, 308, 308, 317, 317, 326, 326, 334, 334, 336, 336, 342, 342, 353, 353, 375, 375, 377, 377]}, "dispersion_cm-1": {"(ζ, 0, 0)": {"ζ = 0": [0, 0, 0, 10, 10, 49, 61, 61, 65, 65, 69, 70, 75, 75, 87, 90, 90, 96, 134, 134, 170, 170, 170, 170, 182, 182, 182, 182, 228, 229, 250, 250, 250, 250, 298, 298, 299, 299, 301, 302, 314, 314, 314, 314, 349, 353, 353, 353, 353, 355, 366, 367, 381, 381], "ζ = 1/4*": [23, 35, 40, 44, 51, 56, 60, 60, 63, 65, 66, 72, 75, 83, 83, 86, 97, 102, 136, 136, 146, 147, 167, 168, 170, 170, 175, 176, 219, 219, 251, 251, 261, 261, 300, 300, 304, 304, 309, 309, 315, 315, 322, 322, 347, 348, 349, 349, 353, 353, 369, 371, 378, 380], "ζ = 1/2": [54, 56, 57, 59, 59, 59, 59, 65, 67, 67, 70, 73, 73, 73, 84, 85, 111, 111, 140, 140, 145, 145, 146, 146, 153, 153, 164, 165, 210, 210, 253, 253, 275, 275, 293, 293, 308, 308, 317, 317, 326, 326, 333, 334, 336, 336, 342, 342, 353, 353, 374, 375, 378, 378]}, "(ζ, ζ, 0)": {"ζ = 0": [0, 0, 0, 10, 10, 49, 61, 61, 65, 65, 69, 70, 75, 75, 87, 90, 90, 96, 134, 134, 170, 170, 170, 170, 182, 182, 182, 182, 228, 229, 250, 250, 250, 250, 298, 298, 299, 299, 301, 302, 314, 314, 314, 314, 349, 353, 353, 353, 353, 355, 366, 367, 381, 381], "ζ = 1/3*": [54, 54, 58, 58, 60, 60, 68, 68, 68, 68, 70, 70, 83, 83, 87, 90, 97, 97, 130, 130, 130, 130, 152, 152, 163, 163, 186, 186, 188, 188, 256, 256, 281, 281, 285, 285, 314, 314, 319, 319, 328, 328, 332, 332, 338, 338, 338, 339, 352, 352, 375, 377, 377, 377], "ζ = 1/2": [54, 56, 57, 59, 59, 59, 59, 65, 67, 67, 70, 73, 73, 73, 84, 85, 111, 111, 140, 140, 145, 145, 146, 146, 153, 153, 164, 165, 210, 210, 253, 253, 275, 275, 293, 293, 308, 308, 317, 317, 326, 326, 333, 334, 336, 336, 342, 342, 353, 353, 374, 375, 378, 378]}, "(0, 0, ζ)": {"ζ = 0": [0, 0, 0, 10, 10, 49, 61, 61, 65, 65, 69, 70, 75, 87, 87, 90, 90, 93, 134, 134, 170, 170, 170, 170, 182, 182, 182, 182, 228, 229, 250, 250, 250, 250, 298, 298, 298, 298, 301, 302, 314, 314, 314, 314, 353, 353, 353, 353, 353, 354, 366, 367, 381, 381], "ζ = 1/4*": [4, 4, 9, 9, 16, 44, 61, 61, 65, 65, 69, 69, 80, 87, 87, 89, 89, 91, 134, 134, 170, 170, 170, 170, 182, 182, 182, 182, 228, 229, 250, 250, 250, 250, 298, 298, 298, 298, 302, 302, 314, 314, 314, 314, 353, 353, 353, 353, 353, 353, 366, 367, 381, 381], "ζ = 1/2": [7, 7, 7, 7, 31, 31, 63, 63, 63, 63, 69, 69, 86, 86, 88, 88, 88, 88, 134, 134, 170, 170, 170, 170, 182, 182, 182, 182, 228, 228, 250, 250, 250, 250, 298, 298, 298, 298, 302, 302, 314, 314, 314, 314, 353, 353, 353, 353, 353, 353, 366, 366, 381, 381]}}, "density_of_states": {"bin_width_cm-1": 20, "percent_of_modes": [0, 2, 10, 12, 7, 3, 5, 5, 8, 1, 3, 1, 4, 3, 3, 11, 6, 9, 7, 0]}, "mean_frequency_cm-1": 203, "mean_frequency_by_element_cm-1": {"Cs": 64, "Ni": 209, "S": 267}, "debye_temperature_of_the_mean_frequency_K": 389, "widest_gap_cm-1": 21, "branch_groups": [{"branches": 30, "range_cm-1": [0, 229], "kinetic_energy_percent": {"Cs": 40, "Ni": 39, "S": 21}}, {"branches": 20, "range_cm-1": [250, 355], "kinetic_energy_percent": {"S": 75, "Ni": 25}}, {"branches": 4, "range_cm-1": [366, 381], "kinetic_energy_percent": {"S": 66, "Ni": 34}}], "zero_point_energy_meV_per_atom": 37.7, "vibrational_free_energy_meV_per_atom": {"50 K": 37, "100 K": 32, "200 K": 14, "298 K": -15, "600 K": -145, "1000 K": -376}, "vibrational_entropy_J_per_K_mol_atoms": {"50 K": 4.8, "100 K": 12.0, "200 K": 23.8, "298 K": 32.4, "600 K": 48.9, "1000 K": 61.5}, "isochoric_heat_capacity_J_per_K_mol_atoms": {"50 K": 7.4, "100 K": 13.6, "200 K": 20.3, "298 K": 22.6, "600 K": 24.3, "1000 K": 24.7}, "isochoric_specific_heat_at_298_K_J_per_g_K": 0.356, "mean_on_site_force_constant_N_per_m": {"Cs": 35, "Ni": 189, "S": 151}, "rms_displacement_along_one_axis_at_298_K_Å": null, "rms_displacement_along_one_axis_at_0_K_Å": null, "rms_displacement_by_axis_at_298_K_Å": null}, "ground_state": {"method": "r²SCAN+rVV10", "program": "dft", "energy_above_hull_meV_per_atom": 0, "magnetic_order": "none"}, "notes_on_the_results": {"notes": ["The mode of 7 cm⁻¹ at A is within the calculation's noise of zero, and so might be imaginary.", "The optical frequencies at Γ are without the shift of the longitudinal modes, which takes none above the highest.", "The zone's boundary is listed only where a wave doubles the cell. The softest mode there has 45% of its kinetic energy on Cs, 32% on Ni and 23% on S, and moves the atoms mostly perpendicular to c.", "A mode at Γ or on the zone's boundary is too soft, beside the calculation's noise, to be sure of its frequency or that it's real, so the displacements are unsettled and may be far off, and the sums at 50 to 200 K are less sure than the rest."]}, "run_times": {"this_property": ["r²SCAN+rVV10 single point (18 atoms, 144 k-points): 30 s on 4 vCPUs (AMD EPYC).", "r²SCAN+rVV10 single point, 30 runs: from 25 s (18 atoms, 144 k-points) to 80 s (36 atoms, 72 k-points) on 16 vCPUs (AMD EPYC), summing to 28 min.", "r²SCAN DFPT permittivity and Born charges with their ground state (18 atoms, 81 k-points, further k-points of its own for the field's response): 18 s on 16 vCPUs (AMD EPYC).", "phonopy, phonon spectrum and thermal properties from given force constants (18 atoms): 4 s on 4 vCPUs (AMD EPYC).", "phonopy, phonon density of states from given force constants (18 atoms): 3 s on 4 vCPUs (AMD EPYC).", "phonopy, phonon dispersion from given force constants (18 atoms): 2 s on 4 vCPUs (AMD EPYC).", "Together these used 7.6 vCPU-hours."]}}